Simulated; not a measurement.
{"formula": "RbZnP3O9", "space_group": "R32", "property": "orbital make-up of the electronic states", "method": {"name": "r²SCAN, with Löwdin's projections of the states", "program": "our DFT code", "known_error": "In our tests on 61 crystals, our DFT code and VASP agreed within 0.05 eV on a centre and 1 point on a share nine times in ten, but another choice of orbitals often changes a share by 10 to 60% of itself, and typically moves a centre by 0.1 eV, or by 0.3 for an early metal's d and 0.7 for a metal's p."}, "notes": ["Our DFT code projects the states on free atoms' orbitals, made orthogonal by Löwdin's method, and our own script averages over energy, so counts and shares are approximate.", "A shell's centre is the mean energy of the middle 80% of its filled states, over all its element's atoms, and its marks are the means around their 10% and 90% points. Its count includes its share of the bonds, so a formally empty shell has one too.", "In our tests against measurement (in arXiv:1505.05245 and arXiv:2007.11150), r²SCAN put the d states of Zn and Cd 1.6 to 3.2 eV too high.", "Energies are from the valence-band top, and states are counted down to −12 eV, or −17 for Rb 4p and Zn 3d. A shell may have gaps between its marks, so its centre is a mean and needn't be a level. Weight in a distant band can pull a mark far out, and the centre too.", "The shares of the highest filled and the lowest empty state are means over any states that are degenerate with them. Those within 0.3 eV can differ, since a flatter band nearby can outweigh that state.", "These states are calculated without spin–orbit coupling, which would split Rb 4p.", "The remaining notes are on the crystal's structure and ground state.", "The gap in r²SCAN is typically 20 to 30% too narrow, by our tests."], "caution": "Some of these results are doubtful; see the notes after them.", "values": {"filled_shells": {"Rb 4p": {"electrons_per_atom": 6.0, "centre_eV": -8.16, "lower_mark_eV": -8.2, "upper_mark_eV": -7.9}, "Zn 3d": {"electrons_per_atom": 10.0, "centre_eV": -2.94, "lower_mark_eV": -4.7, "upper_mark_eV": -0.9}, "P 3p": {"electrons_per_atom": 1.1, "centre_eV": -5.56, "lower_mark_eV": -10.1, "upper_mark_eV": -1.6}, "O 2p": {"electrons_per_atom": 5.1, "centre_eV": -2.87, "lower_mark_eV": -7.2, "upper_mark_eV": -0.4}}, "shares_within_0.3_eV_of_the_valence_band_top_percent": {"O 2p": 79, "Zn 3d": 18, "P 3p": 1, "the rest": 3}, "shares_within_0.3_eV_of_the_conduction_band_bottom_percent": {"O 2p": 3, "the rest": 97}, "shares_of_the_highest_filled_state_percent": {"O 2p": 75, "Zn 3d": 21, "P 3p": 1, "the rest": 3}, "shares_of_the_lowest_empty_state_percent": {"O 2p": 2, "the rest": 98}}, "structure": {"cell": {"a": 10.273, "c": 7.351}, "sites": [["Rb", "3a", 0, 0, 0], ["Zn", "3b", 0, 0, 0.5], ["P", "9d", 0.4298, 0, 0], ["O", "9e", 0.3422, 0, 0.5], ["O", "18f", 0.0921, 0.9033, 0.3342]], "relaxed_in": "r²SCAN", "starting_structure": "a calculated one from the Materials Cloud three-dimensional crystals database, as copied in the data set Massive Atomic Diversity"}, "ground_state": {"method": "r²SCAN", "program": "our DFT code", "energy_above_hull_meV_per_atom": 8, "magnetic_order": "none"}, "notes_on_the_results": {"notes": ["What a shell has below the lowest energy that is counted, as in the 2s bands of N, O and F, is left out, so its count can be short. That limit may run through a band here, so the marks and centres of P 3p may depend on it.", "The highest energy at which Rb 4p holds most of the states is −8.10 eV, with no empty range between that and the next filled states.", "The rest of the states lies in shells that aren't named, such as most elements' outer s, or in no orbital, as between the atoms. At the conduction-band bottom it is so large that the named shells are a poor description. Most metals' empty p shells aren't projected on, so their neighbours' counts and shares take in part of that weight.", "The remaining notes are on the crystal's structure and ground state.", "The crystal lies 8 meV per atom above another structure of this formula, one from OQMD in space group R3."]}, "run_times": {"this_property": ["Our DFT code, r²SCAN single point with density of states (14 atoms, 5×5×5 k-mesh, 10×10×10 k-mesh for the density of states): 23 s on 16 vCPUs (AMD EPYC)."]}}